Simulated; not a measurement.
{"formula": "Ag2In2TeSe3", "space_group": "C2", "property": "point defect", "of": {"defect": "Sn on In's site"}, "method": {"name": "HSE06 supercell at one k-point, with the atoms held where r²SCAN+rVV10 left them after a search in PBEsol, and corrected for its size", "program": "VASP 6.6.1, with our DFT code for the band gap and the permittivities, and pydefect 0.10.1 for the correction"}, "notes": ["Charges from +1 to −1 were calculated, in a supercell of 48 atoms whose images lie 11.5 Å apart. There, at one mean-value k-point, away from Γ, VASP relaxed eleven defect structures with PBEsol, and then, with r²SCAN+rVV10, the best at each charge that the defect held. A relaxation stops, often at its first step in the second functional, once it is predicted to gain under 4 meV more in the first or 8 meV in the second, and that gain is counted. One that runs out of steps may have up to 50 meV left. The size correction (after Kumagai and Oba) uses a static permittivity of 10.2 to 10.9 by axis, from our DFT code's perturbation theory with r²SCAN. That functional gives this crystal a direct gap of only 0.44 eV, so the permittivity is a rough one, from a coarse k-mesh that avoids the points of high symmetry.", "Only the nearest neighbours are listed, so longer bonds may be left out.", "A shallow level's depth isn't the hybrid's own, since the model takes its mass and permittivity from the study in r²SCAN.", "The remaining notes are on the crystal's structure and ground state.", "r²SCAN+rVV10 puts Cu's and Ag's filled d levels too high, so such a compound's gap is typically 0.6 to 1.1 eV too narrow, and can close."], "values": {"host_band_gap_eV": 0.93, "stable_charges": [1, 0], "transition_levels": [{"charges": "+1/0", "above_valence_band_eV": 0.92, "below_conduction_band_eV": 0.01, "kind": "shallow donor"}]}, "structure": {"cell": {"a": 13.485, "b": 6.165, "c": 6.248, "beta": 116.81}, "sites": [["Ag", "4c", 0.1331, 0, 0.8679], ["In", "4c", 0.1272, 0.5196, 0.3848], ["Te", "2a", 0, 0.2526, 0], ["Se", "2b", 0, 0.7603, 0.5], ["Se", "4c", 0.2507, 0.2659, 0.7412]], "relaxed_in": "r²SCAN+rVV10", "starting_structure": "a calculated one from the Open Quantum Materials Database"}, "ground_state": {"method": "r²SCAN+rVV10", "program": "our DFT code", "energy_above_hull_meV_per_atom": 8, "magnetic_order": "none"}, "notes_on_the_results": {"notes": ["VASP then ran HSE06 on three of the defect's structures and on the perfect cell, with the atoms held. Those are the states that were stable in r²SCAN or might become so, and the hybrid hasn't tested any other charge. The valence-band top is the perfect cell's highest level, moved by r²SCAN's step from its k-point to the true top, and the gap of 0.9 eV is HSE06's by our DFT code. These values leave out spin–orbit coupling, which narrows the ground state's gap by 0.08 eV.", "As the Fermi level rises through the gap, the defect's charge goes from +1 to 0. (+1/0) is shallow: no deeper state of its electron was found, and a hydrogen-like model with a calculated band mass of 0.09 free-electron masses binds it by roughly 0.011 eV. No negative state was found to be stable in the gap (though the crossing (+1/−1) lies only 0.20 eV inside the conduction band).", "Counting from the valence-band top, the study from r²SCAN+rVV10's energies, in the same gap, has (+1/0) shallow, about 0.011 eV from the conduction-band bottom by a hydrogen-like model.", "At a charge of +1, it has 3 Se at 2.58 Å and 1 Te at 2.77 Å, where In had 3 Se at 2.61 Å and 1 Te at 2.78 Å."], "on_the_method": {"known_error": "Twenty donors' levels were 0.13 eV from measured ones on average, but the eight deeper than 0.1 eV were 0.3 off and the worst 1.2."}}, "run_times": {"this_property": ["Our DFT code, r²SCAN single point, 2 runs (8 atoms): 10 s (36 k-points) and 22 s (180 k-points) on 4 vCPUs (AMD EPYC).", "Our DFT code, r²SCAN single point with band energies (8 atoms, 96 k-points, bands at 180 k-points): 14 s on 16 vCPUs (AMD EPYC).", "Our DFT code, r²SCAN single point with band energies, 3 runs (8 atoms, 96 k-points): from 13 s (bands at 6 k-points) to 16 s (bands at 15 k-points) on 4 vCPUs (AMD EPYC), summing to 43 s.", "Our DFT code, HSE06 single point with band energies (8 atoms, 75 k-points, bands at 1 k-point): 2.5 min on 16 vCPUs (AMD EPYC).", "Our DFT code, HSE06 single point (8 atoms, 75 k-points): 1.9 min on 16 vCPUs (AMD EPYC).", "Our DFT code, r²SCAN single point with band energies (8 atoms, 75 k-points, bands at 4 k-points): 13 s on 4 vCPUs (AMD EPYC).", "Our DFT code, r²SCAN DFPT permittivity and Born charges with their ground state (8 atoms, 32 k-points): 1.9 min on 16 vCPUs (AMD EPYC).", "Our DFT code, r²SCAN DFPT Γ-point phonons with their ground state (8 atoms, 32 k-points): 12 min on 16 vCPUs (AMD EPYC).", "pydefect, finite-size charge corrections, 17 runs: 2 to 3 s each on 4 vCPUs, summing to 38 s.", "Its runs, timed or not, include those on the perfect crystal, and the semilocal search for the defect's structures."]}}